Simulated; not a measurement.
{"step": "AlClI2* → AlI2* + Cl*", "face": "IrAl(110)", "about": "Part of a network of reactions for the thermal atomic layer deposition of IrAl on itself. The slab was cut from the crystal at rev-vdW-DF2's lattice (a = 3.006 Å), and is 6.5 Å thick, with its lowest 50% of atoms held and Al and Ir outermost. In rev-vdW-DF2 it had the lowest surface energy, by only 1 to 3%, of 8 endings of 5 low-index faces that aren't polar, each in its smallest cell, at chemical potentials midway between those of the film's equilibria with its two neighbouring solids. In rev-vdW-DF2's tests of this slab with Cl, CO and an adatom, a finer k-mesh than the energies' moved an energy of adsorption by up to 0.04 eV (2.2%), a wider cell (where the site was the same) by 0.02 eV (1.0%), and more held layers by 0.08 eV (4.1%), where the percentages are of those energies' mean size.", "method": "Plane-wave PAW DFT in our DFT code. rev-vdW-DF2 made the structures and vibrations, from starts that learned potentials proposed, and r²SCAN+rVV10, optB88-vdW and RPBE are single points on those structures. optB88-vdW is close kin to rev-vdW-DF2, so their agreement shows little, and RPBE has no dispersion, so it binds large fragments too weakly. A star marks what is adsorbed. Each fragment is alone in its cell on a clean face, where a film that grows is crowded and rough. Energies are electronic, with no zero-point energy unless they say so. The slab is Al32Ir32, with its lowest 32 atoms held, in a cell of 1.02 nm² by 25 Å, with a dipole correction. Its k-mesh is 2×2 shifted for structures and 3×3 for energies, which are extrapolated from a Gaussian smearing of 0.2 eV. Each energy had a search for lower electronic states. rev-vdW-DF2's also tested for a magnet, and the other methods have spin only where it found one. Wavenumbers are with the slab held still, so by the reduced mass the stretch of a bond to one of its atoms is too low, by up to about half where that atom is much the lighter. Reactants and products are each at their lowest found, and apart, from runs that aren't among those timed here. Free molecules and solids were relaxed in rev-vdW-DF2 too, in cells and meshes of their own, and each method has one cutoff for them and the slab. Atoms count as bonded within 1.22 times the sum of their covalent radii plus 0.1 Å, and hollows of different stacking aren't told apart.", "search": "The learned potential PET-MAD began 18 scans and 40 guesses with the bonds half made, and refined the lowest, which it also tried at 24 other places. Another learned potential climbed from 32 copies of the lowest tops. DFT tried 2 of the lowest paths, and a lower one may exist. Moves between sites and conformers are taken to be faster than the step. One calculator jumped between all these structures, which is the likely cause of any warning on its trajectory's energy.", "known_errors": ["Against 15 barriers of small molecules on Ru, Rh, Ir and NiAl, derived from measurements (three are those of functionals that match molecular beams, one of them RPBE), the mean absolute error was 0.41 eV (46% of the mean size) in rev-vdW-DF2, 0.50 (55%) in r²SCAN+rVV10, 0.35 (39%) in optB88-vdW and 0.16 (18%) in RPBE. On average rev-vdW-DF2 put the 7 from the gas 0.56 eV (77%) too low, the 5 splittings on the surface 0.29 eV (31%) too low and the 3 recombinations 0.28 eV (22%) too high. In rev-vdW-DF2, 29 differences between them of over 0.2 eV (0.87 on average) were 58% off, and 86% had the right sign. So rev-vdW-DF2 missed our pass mark (0.2 eV and 25%, with differences under 50% off and 85% right in sign). RPBE met it. Trends between faces are barely tested. No measured case had a halogen, a precursor or a large ligand, or was on Mo or a silicide.", "In all 26 whole reactions that were checked against tabulated enthalpies (of metal halides, carbonyls and RuO₄), all four methods put the way from the gaseous precursor to the film too far uphill, by a mean 1.6 to 1.9 eV a molecule (47% to 57% of the mean size). Their spread doesn't show this error, and how it's shared among the steps is unknown.", "A random 162 steps were searched again on PET-MAD alone, about three times as hard and from another seed. In rev-vdW-DF2 its top was over 0.1 eV lower (about 14% of a typical barrier) in 24, and that much higher in 11. Only 10 of the lower ones were converged saddles that lead to the products, and those were at most 0.5 eV lower.", "As a test of the program alone, VASP made r²SCAN+rVV10 single points on the same structures for 1099 steps of smaller fragments without spin. Its barriers differed from our DFT code's by a mean 0.004 eV (0.6% of their mean size), and by at most 0.03."], "outcome": "The top is a saddle that was converged on DFT's forces, with a negative curvature along its mode. DFT relaxations from its two sides gave the structures before and after it. Those could stop at 0.05 eV/Å, so either may be a shelf and no true minimum.", "top_above_the_reactants_eV": {"rev-vdW-DF2": 0.79, "r²SCAN+rVV10": 0.85, "optB88-vdW": 0.78, "RPBE": 0.78, "range": "0.07 eV, 9% of their mean size (0.07 eV without RPBE)"}, "top_above_the_free_molecule_eV": {"rev-vdW-DF2": -2.43, "r²SCAN+rVV10": -2.7, "optB88-vdW": -2.35, "RPBE": -1.21, "range": "1.49 eV, 69% of their mean size (0.35 eV without RPBE)", "signs": "agree"}, "reaction_energy_eV": {"rev-vdW-DF2": 0.79, "r²SCAN+rVV10": 0.85, "optB88-vdW": 0.8, "RPBE": 0.73, "range": "0.12 eV, 15% of their mean size (0.06 eV without RPBE)", "signs": "agree"}, "rates": {"about": "By transition-state theory, at kT/h over the highest in free energy of the top and the two sides, with no tunnelling, diffusion or count of equivalent paths. Where two fragments meet, a constant is per site, and is to be multiplied by both coverages. The adsorbate's atoms vibrate harmonically on a rigid slab, with imaginary modes and those under 50 cm⁻¹ raised to that, which understates the entropy of what is loosely bound.", "°C": [200, 300, 400], "forward": {"rev-vdW-DF2_zero_point_change_to_the_top_eV": -0.01, "rev-vdW-DF2_prefactor_over_the_top_at_300_°C_per_s": "2.3e+12", "log10_rate_constant_per_s": {"rev-vdW-DF2": [4.1, 5.5, 6.6], "r²SCAN+rVV10": [3.4, 5.0, 6.1], "optB88-vdW": [4.1, 5.6, 6.6], "RPBE": [4.2, 5.7, 6.7], "range": [0.8, 0.7, 0.6], "range_without_RPBE": [0.7, 0.6, 0.5]}}, "backward": {"rev-vdW-DF2_zero_point_change_to_the_top_eV": 0.0, "rev-vdW-DF2_prefactor_over_the_top_at_300_°C_per_s": "1.7e+12", "log10_rate_constant_per_s": {"rev-vdW-DF2": [12.3, 12.3, 12.3], "r²SCAN+rVV10": [12.2, 12.2, 12.2], "optB88-vdW": [12.4, 12.4, 12.4], "RPBE": [11.8, 11.9, 12.0], "range": [0.6, 0.5, 0.4], "range_without_RPBE": [0.2, 0.2, 0.2]}}, "from_the_gas": {"about": "Of an ideal gas that is trapped at every collision, and then either leaves or takes this step, on 15 sites a nm².", "collisions_per_site_and_s_at_10_Pa": [4500.0, 4100.0, 3800.0], "log10_chance_per_collision": {"rev-vdW-DF2": [0.0, 0.0, 0.0], "r²SCAN+rVV10": [0.0, 0.0, 0.0], "optB88-vdW": [0.0, 0.0, 0.0], "RPBE": [0.0, 0.0, 0.0], "range": [0.0, 0.0, 0.0], "range_without_RPBE": [0.0, 0.0, 0.0]}}}, "in_rev-vdW-DF2": {"apart": {"AlClI2*": "Al to 1 Al and 1 Ir; I to 1 Ir; I to 1 Al and 1 Ir", "AlI2*": "Al to 2 Al and 1 Ir; I to 1 Ir", "Cl*": "Cl to 2 Al and 1 Ir"}, "along_the_path": {"before": {"eV_against_the_top_on_the_structures_mesh": -0.33, "parting_Al1–Cl2_Å": 2.29, "bonded": "Al to 1 Al and 1 Ir; Cl to 1 Ir; I to 1 Al and 1 Ir"}, "top": {"eV_against_the_top_on_the_structures_mesh": 0.0, "parting_Al1–Cl2_Å": 3.19, "bonded": "Al to 2 Al and 1 Ir; Cl to 1 Al and 1 Ir; I to 1 Ir"}, "after": {"eV_against_the_top_on_the_structures_mesh": -0.48, "parting_Al1–Cl2_Å": 5.04, "bonded": "Al to 2 Al and 2 Ir; Cl to 1 Al and 1 Ir; I to 1 Al and 2 Ir"}}, "at_the_top": {"bonds_to_the_slab_Å": {"Al1–Ir(s)": [2.37], "Al1–Al(s)": [3.07, 3.16], "Cl2–Ir(s)": [2.52], "Cl2–Al(s)": [2.54], "I3–Ir(s)": [2.77]}, "own_bonds_Å": {"Al1–I3": 2.81, "Al1–I4": 2.49}, "bader_charge_e": 0.1, "bader_charges_e": {"Al1": 1.83, "Cl2": -0.65, "I3": -0.4, "I4": -0.68}, "work_function_eV": {"clean": 5.22, "with_it": 5.17}, "d_band_centre_of_the_bonded_atoms_when_clean_eV": -1.69, "largest_move_of_a_slab_atom_Å": 0.19, "wavenumbers_cm-1": "50i 17 28 34 67 88 97 109 116 215 220 443", "structure_Å": "Al1 0.00 0.00 2.11; Cl2 1.49 2.81 2.00; I3 -2.36 1.47 2.48; I4 0.75 -0.56 4.41; Al(s) -2.16 -0.55 -0.13; Al(s) -0.39 1.99 -0.19; Ir(s) 0.46 -0.47 -0.17; Al(s) 1.37 4.46 0.08; Ir(s) 2.32 1.93 -0.20; Ir(s) -3.02 1.97 -0.17"}}, "notes": ["Past the top further bonds part, to give AlI* + Cl* + I*, so the path doesn't end at the equation's products, and any backward rate follows only from detailed balance.", "No barrier was sought between the gas and its adsorbed state."], "run_times": ["a search for a fragment's poses with the learned potential PET-MAD (68 atoms): 137 s on 16 vCPUs (AMD EPYC).", "a search for a step's saddles with the learned potential PET-MAD (68 atoms): 1,132 s on 16 vCPUs (Intel Xeon).", "rev-vdW-DF2 search for a saddle and its ends in our DFT code, with the learned potential PET-MAD choosing the steps (68 atoms): 1,089 s on 16 vCPUs (Intel Xeon).", "rev-vdW-DF2 relaxation of a slab in our DFT code (64 atoms): 18 s on 16 vCPUs (AMD EPYC).", "rev-vdW-DF2 single point on a slab in our DFT code, with a search for lower electronic states, 3 runs (64 to 68 atoms): 13 to 558 s each on 16 vCPUs (AMD EPYC, Intel Xeon).", "r²SCAN+rVV10 single point on a slab in our DFT code, with a search for lower electronic states, 2 runs (64 to 68 atoms): 79 to 103 s each on 16 vCPUs (AMD EPYC).", "optB88-vdW single point on a slab in our DFT code, with a search for lower electronic states, 2 runs (64 to 68 atoms): 30 to 39 s each on 16 vCPUs (AMD EPYC).", "RPBE single point on a slab in our DFT code, with a search for lower electronic states, 2 runs (64 to 68 atoms): 19 to 28 s each on 16 vCPUs (AMD EPYC).", "searches for saddles and their ends with a learned potential, and not DFT (68 atoms): 22 s on one shared H100.", "rev-vdW-DF2 force constants of an adsorbate by finite differences in our DFT code (68 atoms): 420 s on 16 vCPUs (AMD EPYC)."]}